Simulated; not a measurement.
{"formula": "BeS", "space_group": "P6_3mc", "property": "elastic stiffness", "method": {"name": "r²SCAN, from the stresses under strains of about 1% with the atoms relaxed, at 0 K", "program": "dft", "known_error": "In our tests of r²SCAN on semiconductors and insulators without moments, the bulk modulus was typically 6% from the measured one (167 crystals), and the shear modulus 4%, mostly too high (57)."}, "notes": ["The constants are the independent ones, in Voigt's notation, with x along a and y in the plane of a and b.", "The first three moduli are a polycrystal's, as Hill's means of Reuss's and Voigt's bounds, and they give the sound speeds and the Debye temperature. The hydrostatic bulk modulus is a single crystal's, in the limit of zero pressure. The minimum conductivity is Cahill's estimate of what vibrations alone would carry in the same solid fully disordered, at high temperature, and isn't the crystal's.", "An elastically stable crystal can still have unstable vibrations.", "The remaining notes are on the crystal's structure and ground state.", "The gap in r²SCAN is typically 20 to 30% too narrow, by our tests."], "values": {"bulk_modulus_GPa": 97.3, "shear_modulus_GPa": 69.9, "young_modulus_GPa": 169, "poisson_ratio": 0.21, "elastically_stable": true, "elastic_constants_GPa": {"C11": 197, "C12": 56.1, "C13": 38.8, "C33": 215, "C44": 62.0}, "density_g_per_cm3": 2.36, "hydrostatic_bulk_modulus_GPa": 97.3, "bulk_modulus_bounds_GPa": [97.3, 97.3], "shear_modulus_bounds_GPa": [69.3, 70.5], "universal_anisotropy_index": 0.09, "bulk_over_shear_modulus": 1.39, "young_moduli_along_x_y_z_GPa": [177, 177, 203], "linear_compressibilities_along_x_y_z_per_TPa": [3.43, 3.43, 3.41], "longitudinal_sound_speed_km_per_s": 8.98, "transverse_sound_speed_km_per_s": 5.44, "mean_sound_speed_km_per_s": 6.01, "debye_temperature_K": 735, "minimum_lattice_thermal_conductivity_W_per_m_K": 1.9}, "measured": ["Measured on BeS (F-43m): bulk modulus 105 GPa.", "Measured on BeS (cubic, F-43m): density 2.36 g/cm³ (298 K).", "Measured on BeS (cubic, F-43m): density 2.37 g/cm³ (theoretical density)."], "structure": {"cell": {"a": 3.442, "c": 39.393}, "sites": [["Be", "2a", 0, 0, 0], ["Be", "2a", 0, 0, 0.2141], ["Be", "2b", "1/3", "2/3", 0.0714], ["Be", "2b", "1/3", "2/3", 0.2855], ["Be", "2b", "1/3", "2/3", 0.4286], ["Be", "2b", "1/3", "2/3", 0.6428], ["Be", "2b", "1/3", "2/3", 0.857], ["S", "2a", 0, 0, 0.0535], ["S", "2a", 0, 0, 0.2677], ["S", "2b", "1/3", "2/3", 0.1249], ["S", "2b", "1/3", "2/3", 0.339], ["S", "2b", "1/3", "2/3", 0.4821], ["S", "2b", "1/3", "2/3", 0.6963], ["S", "2b", "1/3", "2/3", 0.9107]], "relaxed_in": "r²SCAN", "starting_structure": "a guess, made by putting other elements into another crystal's structure, and relaxing or resizing it with learned potentials"}, "ground_state": {"method": "r²SCAN", "program": "dft", "energy_above_hull_meV_per_atom": 0, "magnetic_order": "none"}, "run_times": {"this_property": ["r²SCAN relaxation in a fixed cell for the elastic constants, 5 runs (28 atoms, 81 k-points): from 13 s (3 steps) to 25 s (4 steps) on 16 vCPUs (AMD EPYC), summing to 90 s."]}}